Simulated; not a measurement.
{"material": "amorphous Ge₀.₇Hf₀.₃O₁.₇₁N₀.₁₉ on InP", "family": "amorphous insulators on silicon, germanium and other cubic channels", "design": {"channel": "InP", "host": "Ge", "guest": "Hf", "share": 0.3, "nitrogen": 0.1}, "what": "one cell of amorphous Ge₀.₇Hf₀.₃O₁.₇₁N₀.₁₉", "formula": "Hf12Ge28N8O68", "method": "Quenched from the melt with the learned potential PET-MAD, which also gave the vibrations, and relaxed with its cell in r²SCAN (our DFT code). The gap with vibrations is from one snapshot, so its difference from the gap at rest is noisy. A gap is at Γ. It passes over one filled level for every 20 anions, and up to as many empty ones that are spread over fewer than ten atoms. The optical permittivity is from r²SCAN in VASP.", "check_against_measurements": {"summary": "This method failed its check, against internal photoemission from one group on 12 channels and photoemission from seven groups on silicon. Between channels, a change in the insulator's conduction edge over the channel's valence edge was 0.68 eV off (root mean square), where 0.5 was allowed and predicting no change gives 0.70. A change of insulator was 0.69 eV off for electrons, against 0.64, and 0.87 for holes, against 0.92. Without silica, both were about twice as far off as predicting no change. Against internal photoemission, the conduction edges of insulators other than silica lay 0.5 eV too low on silicon, on average, and 0.5 eV too high on germanium. Barriers for holes were 0.7 eV too high on average, and Al₂O₃'s and HfO₂'s on silicon 0.9 to 2.3 eV too high. Nine of the alloy channels weren't compared, SiGe among them. The channel's gap, which the barrier for electrons subtracts, is unchecked, as are the density, the permittivity and the bonds.", "properties": {}}, "caveats": ["By our own rule, a cell is partly crystallised if its cations' strongest Bragg peak is over half a perfect crystal's. Glassy ones have 0.15 to 0.4 of it, and some lie between.", "The hybrid's gaps of these glasses can miss those of real films by about 2 eV either way. Silica's is 9.9 eV against a measured 8.9 (Afanas'ev and Stesmans, 2000)."], "quench_ps": 14.1, "partly_crystallised": false, "density_g_cm3": 4.877, "optical_permittivity_zz": 3.081, "gap_ev": {"r2scan": 2.793, "hse06": 3.856, "dielectric_dependent_pbe0": 5.334, "dielectric_dependent_pbe0_with_vibrations": 5.042}, "cations": {"Ge": {"anions_around": 4.143, "median_bond_angstrom": 1.775}, "Hf": {"anions_around": 5.5, "median_bond_angstrom": 2.068}}, "largest_force_left_ev_angstrom": 0.051, "structure_from_learned_potential": {"lattice_angstrom": [[12.198, 0.0, 0.0], [0.0, 12.198, 0.0], [0.0, 0.0, 12.198]], "sites_fractional": [["N", 0.7365, 0.0628, 0.4339], ["O", 0.3419, 0.5209, 0.3507], ["O", 0.4445, 0.3338, 0.2849], ["O", 0.5423, 0.1238, 0.5422], ["Ge", 0.9398, 0.0706, 0.9374], ["Ge", 0.2608, 0.7956, 0.2394], ["Ge", 0.0735, 0.6813, 0.3937], ["Ge", 0.0275, 0.9642, 0.6954], ["O", 0.9368, 0.2385, 0.6712], ["O", 0.4856, 0.7218, 0.5413], ["O", 0.9392, 0.8745, 0.1222], ["Ge", 0.6564, 0.2665, 0.2741], ["O", 0.2105, 0.0361, 0.4365], ["O", 0.1571, 0.7469, 0.493], ["Ge", 0.9794, 0.1677, 0.5562], ["Hf", 0.8902, 0.7306, 0.6245], ["Ge", 0.5504, 0.4869, 0.2096], ["O", 0.3322, 0.841, 0.3511], ["O", 0.9574, 0.0287, 0.585], ["Ge", 0.299, 0.5821, 0.2294], ["O", 0.0378, 0.5362, 0.3553], ["Ge", 0.8158, 0.5081, 0.8175], ["O", 0.1134, 0.3621, 0.8132], ["Ge", 0.3042, 0.4229, 0.0738], ["O", 0.3065, 0.4426, 0.9356], ["O", 0.4136, 0.4989, 0.1402], ["Ge", 0.2582, 0.145, 0.963], ["O", 0.2866, 0.2342, 0.3592], ["O", 0.5525, 0.5481, 0.337], ["O", 0.013, 0.4253, 0.0207], ["O", 0.4092, 0.0253, 0.74], ["O", 0.4386, 0.3889, 0.5069], ["O", 0.0562, 0.3328, 0.2249], ["Ge", 0.6626, 0.1787, 0.4966], ["O", 0.1638, 0.9853, 0.6867], ["O", 0.9689, 0.644, 0.5091], ["N", 0.6582, 0.3033, 0.4171], ["O", 0.7844, 0.2025, 0.2454], ["O", 0.9279, 0.2117, 0.8987], ["Ge", 0.5135, 0.8618, 0.5456], ["Hf", 0.4649, 0.9796, 0.0081], ["Hf", 0.057, 0.9982, 0.1867], ["O", 0.9463, 0.0364, 0.296], ["Hf", 0.7683, 0.8914, 0.084], ["N", 0.1416, 0.2445, 0.0017], ["O", 0.5057, 0.9261, 0.1568], ["O", 0.147, 0.5884, 0.6667], ["N", 0.8094, 0.0323, 0.9937], ["Hf", 0.4743, 0.5741, 0.4838], ["O", 0.9797, 0.7627, 0.3166], ["Hf", 0.3917, 0.1785, 0.2244], ["Ge", 0.7035, 0.9322, 0.5124], ["Hf", 0.8135, 0.2616, 0.7608], ["O", 0.0552, 0.4274, 0.577], ["O", 0.0293, 0.6424, 0.1232], ["O", 0.3157, 0.5848, 0.556], ["O", 0.8429, 0.6201, 0.7343], ["O", 0.8995, 0.3932, 0.8432], ["Ge", 0.976, 0.496, 0.4854], ["Ge", 0.0294, 0.3229, 0.9226], ["O", 0.1652, 0.1227, 0.212], ["Hf", 0.5798, 0.9847, 0.2855], ["O", 0.1881, 0.6754, 0.2915], ["Ge", 0.2299, 0.1729, 0.4802], ["O", 0.9575, 0.9977, 0.8174], ["O", 0.6001, 0.523, 0.5682], ["O", 0.3749, 0.8856, 0.9232], ["O", 0.2089, 0.0313, 0.8953], ["Hf", 0.7049, 0.4076, 0.5514], ["O", 0.0295, 0.0594, 0.0445], ["N", 0.366, 0.1118, 0.0658], ["O", 0.2056, 0.5068, 0.1449], ["Ge", 0.2564, 0.354, 0.827], ["Ge", 0.948, 0.7418, 0.1758], ["O", 0.7254, 0.953, 0.218], ["O", 0.6332, 0.3719, 0.1795], ["Ge", 0.3982, 0.3068, 0.6273], ["O", 0.738, 0.4166, 0.7288], ["N", 0.5929, 0.8847, 0.4185], ["O", 0.7224, 0.2469, 0.6143], ["O", 0.3853, 0.9301, 0.5445], ["Ge", 0.2035, 0.4682, 0.5972], ["Ge", 0.2299, 0.6932, 0.6117], ["Hf", 0.5448, 0.0939, 0.707], ["Ge", 0.3331, 0.9663, 0.419], ["Ge", 0.1392, 0.2481, 0.1491], ["Ge", 0.8468, 0.1214, 0.3475], ["O", 0.556, 0.0808, 0.9014], ["O", 0.9113, 0.2132, 0.4393], ["O", 0.3485, 0.7046, 0.1704], ["O", 0.3344, 0.1881, 0.5747], ["Ge", 0.3469, 0.3722, 0.3895], ["O", 0.2832, 0.3044, 0.1535], ["O", 0.6218, 0.5788, 0.1199], ["Ge", 0.6923, 0.0341, 0.9052], ["O", 0.2796, 0.7856, 0.7034], ["N", 0.6131, 0.935, 0.6368], ["O", 0.84, 0.4628, 0.4877], ["O", 0.9967, 0.8235, 0.6892], ["O", 0.766, 0.5591, 0.9428], ["Ge", 0.7597, 0.5762, 0.0862], ["O", 0.2266, 0.3918, 0.472], ["O", 0.5049, 0.2606, 0.7065], ["O", 0.3175, 0.2295, 0.8584], ["O", 0.4136, 0.0474, 0.33], ["Hf", 0.0105, 0.482, 0.1673], ["O", 0.1126, 0.2113, 0.5445], ["O", 0.8482, 0.5022, 0.1691], ["Hf", 0.2892, 0.9333, 0.7858], ["O", 0.7226, 0.1157, 0.7849], ["O", 0.5638, 0.1561, 0.2369], ["O", 0.8055, 0.8324, 0.5375], ["O", 0.8063, 0.7172, 0.1191], ["O", 0.6437, 0.905, 0.971], ["O", 0.1698, 0.8814, 0.1806], ["N", 0.2984, 0.397, 0.6929]]}, "structure_after_r2scan": {"lattice_angstrom": [[12.401, 0.232, -0.243], [0.232, 12.395, -0.179], [-0.243, -0.179, 11.918]], "sites_fractional": [["N", 0.7341, 0.0691, 0.436], ["O", 0.3511, 0.5189, 0.3564], ["O", 0.4343, 0.3232, 0.2922], ["O", 0.54, 0.1339, 0.5452], ["Ge", 0.9399, 0.0701, 0.9317], ["Ge", 0.2564, 0.7887, 0.2438], ["Ge", 0.0745, 0.6808, 0.397], ["Ge", 0.0371, 0.968, 0.685], ["O", 0.9336, 0.2331, 0.6728], ["O", 0.5258, 0.726, 0.5456], ["O", 0.9383, 0.8732, 0.1227], ["Ge", 0.6429, 0.2658, 0.2687], ["O", 0.2176, 0.0296, 0.434], ["O", 0.1564, 0.7463, 0.4987], ["Ge", 0.9805, 0.1702, 0.5516], ["Hf", 0.8985, 0.7383, 0.6311], ["Ge", 0.5538, 0.4954, 0.1971], ["O", 0.3381, 0.8359, 0.3522], ["O", 0.9696, 0.0308, 0.5678], ["Ge", 0.2988, 0.578, 0.235], ["O", 0.0367, 0.5397, 0.3549], ["Ge", 0.8264, 0.5133, 0.8131], ["O", 0.1036, 0.3474, 0.8085], ["Ge", 0.3015, 0.4129, 0.0806], ["O", 0.2944, 0.4272, 0.9391], ["O", 0.4118, 0.4917, 0.1392], ["Ge", 0.2513, 0.1347, 0.964], ["O", 0.281, 0.2336, 0.3682], ["O", 0.5539, 0.558, 0.327], ["O", 0.025, 0.4249, 0.0192], ["O", 0.4124, 0.0228, 0.7461], ["O", 0.4314, 0.376, 0.5177], ["O", 0.0553, 0.3355, 0.2266], ["Ge", 0.6554, 0.1848, 0.4988], ["O", 0.1707, 0.9868, 0.6751], ["O", 0.9694, 0.6484, 0.5116], ["N", 0.6529, 0.3035, 0.4144], ["O", 0.7692, 0.1989, 0.2388], ["O", 0.9201, 0.2122, 0.9063], ["Ge", 0.531, 0.8652, 0.5499], ["Hf", 0.4719, 0.982, 0.0058], ["Hf", 0.055, 0.9988, 0.1894], ["O", 0.9402, 0.0428, 0.291], ["Hf", 0.7703, 0.8929, 0.0815], ["N", 0.133, 0.2314, 0.0015], ["O", 0.5121, 0.9241, 0.1552], ["O", 0.1572, 0.5836, 0.652], ["N", 0.8167, 0.0226, 0.9831], ["Hf", 0.4825, 0.5884, 0.4813], ["O", 0.9807, 0.7645, 0.3201], ["Hf", 0.3851, 0.1743, 0.2322], ["Ge", 0.7103, 0.9431, 0.5182], ["Hf", 0.8125, 0.2651, 0.7616], ["O", 0.0399, 0.4259, 0.5766], ["O", 0.026, 0.6411, 0.1224], ["O", 0.3456, 0.61, 0.5599], ["O", 0.8628, 0.6218, 0.7352], ["O", 0.8987, 0.3922, 0.849], ["Ge", 0.9685, 0.5041, 0.4805], ["Ge", 0.0258, 0.3166, 0.9223], ["O", 0.1576, 0.1216, 0.2168], ["Hf", 0.5841, 0.9873, 0.2863], ["O", 0.1887, 0.6727, 0.2964], ["Ge", 0.2285, 0.1648, 0.4817], ["O", 0.9624, 0.0165, 0.7994], ["O", 0.5974, 0.513, 0.5646], ["O", 0.385, 0.8857, 0.9221], ["O", 0.2073, 0.0195, 0.8941], ["Hf", 0.7117, 0.4108, 0.5425], ["O", 0.032, 0.0464, 0.0396], ["N", 0.3625, 0.1061, 0.0681], ["O", 0.2062, 0.5005, 0.1521], ["Ge", 0.2442, 0.3389, 0.8281], ["Ge", 0.9478, 0.7434, 0.1757], ["O", 0.7272, 0.9598, 0.2161], ["O", 0.6187, 0.3688, 0.1724], ["Ge", 0.3912, 0.3012, 0.6333], ["O", 0.7495, 0.4261, 0.7205], ["N", 0.6016, 0.8914, 0.4213], ["O", 0.7186, 0.2572, 0.615], ["O", 0.397, 0.9225, 0.5491], ["Ge", 0.1832, 0.4506, 0.5997], ["Ge", 0.2396, 0.6883, 0.6119], ["Hf", 0.5381, 0.098, 0.7139], ["Ge", 0.3422, 0.9616, 0.4207], ["Ge", 0.1349, 0.2454, 0.152], ["Ge", 0.8373, 0.1234, 0.3448], ["O", 0.5582, 0.0887, 0.9041], ["O", 0.9018, 0.2175, 0.4377], ["O", 0.3411, 0.6954, 0.1723], ["O", 0.3292, 0.1803, 0.5848], ["Ge", 0.3428, 0.3717, 0.3965], ["O", 0.2757, 0.2975, 0.1564], ["O", 0.6257, 0.5765, 0.1073], ["Ge", 0.6936, 0.0414, 0.9038], ["O", 0.2727, 0.7813, 0.7143], ["N", 0.6232, 0.9473, 0.6446], ["O", 0.835, 0.4749, 0.4723], ["O", 0.0071, 0.8299, 0.6892], ["O", 0.7714, 0.5714, 0.9353], ["Ge", 0.7627, 0.5818, 0.082], ["O", 0.2178, 0.4117, 0.4627], ["O", 0.4932, 0.2595, 0.725], ["O", 0.3037, 0.2141, 0.8564], ["O", 0.4166, 0.0419, 0.3341], ["Hf", 0.0137, 0.484, 0.1677], ["O", 0.1094, 0.2147, 0.5339], ["O", 0.8522, 0.5044, 0.1634], ["Hf", 0.2946, 0.9314, 0.7825], ["O", 0.7174, 0.1298, 0.7892], ["O", 0.5555, 0.154, 0.2366], ["O", 0.8115, 0.8423, 0.547], ["O", 0.8049, 0.7205, 0.1209], ["O", 0.6455, 0.915, 0.968], ["O", 0.164, 0.8776, 0.1892], ["N", 0.283, 0.3856, 0.6949]]}, "run_times": ["r²SCAN and HSE06 on the channel's crystal in our DFT code (8 atoms): 28 s on 16 vCPUs (AMD EPYC).", "melt, quench and vibrations of the glass with PET-MAD, 6 runs (116 atoms): 2,108 to 3,482 s each on 4 vCPUs (AMD EPYC).", "r²SCAN relaxation of the glass in our DFT code, 6 runs (116 atoms): 373 to 1,327 s each on 16 vCPUs (AMD EPYC, Intel Xeon).", "levels of the glass in our DFT code, once with HSE06 and twice with dielectric-dependent PBE0, 6 runs (116 atoms): 605 to 1,160 s each on 16 vCPUs (AMD EPYC, Intel Xeon).", "melt and quench of the insulator on the channel with PET-MAD, 10 runs (253 atoms): 965 to 2,109 s each on 16 vCPUs (AMD EPYC).", "r²SCAN relaxation of the stack in our DFT code, 10 runs (253 atoms): 334 to 861 s each on 16 vCPUs (AMD EPYC, Intel Xeon)."]}